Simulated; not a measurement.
{"formula": "Ca2CuO2F2", "space_group": "I4/mmm", "property": "band gap and magnetic moments under pressure", "method": {"name": "r²SCAN, from cells of slightly less and more volume with the shape and atoms relaxed, at 0 K", "program": "dft", "known_error": "In our tests of r²SCAN on nine mostly stiff crystals without moments, the gap's dE/d ln V was on average 1.0 eV from the measured one and its dE/dP 7 meV per GPa, though a soft crystal's error per GPa can be many times that, and those tests say nothing of a magnet's slopes."}, "notes": ["The remaining notes are on the crystal's structure and ground state.", "r²SCAN can choose the wrong magnetic order, or give one to a crystal that really has none."], "caution": "Some of these results are doubtful; see the notes after them.", "values": {"gap_slope_with_pressure_meV_per_GPa": -0.3, "gap_slope_with_log_volume_eV": 0.03, "least_direct_gap_slope_with_log_volume_eV": -0.31, "log_moment_slope_with_log_volume": 0.2, "hydrostatic_bulk_modulus_GPa": 112}, "structure": {"cell": {"a": 3.839, "c": 11.778}, "sites": [["Ca", "4e", 0, 0, 0.365], ["Cu", "2a", 0, 0, 0], ["O", "4c", 0, 0.5, 0], ["F", "4d", 0, 0.5, 0.25]], "relaxed_in": "r²SCAN", "starting_structure": "a calculated one, made by putting other elements into a structure from the Materials Project or the Crystallography Open Database and relaxing it with the learned potential PET-OMat"}, "ground_state": {"method": "r²SCAN", "program": "dft", "energy_above_hull_meV_per_atom": 13, "band_gap_eV": 0.29, "magnetic_order": "antiferromagnetic"}, "notes_on_the_results": {"notes": ["With 1% less and more volume (steps of 0.01 in ln V), and the shape and atoms relaxed, in the same magnetic order, the pressure changes by +1.15 and −1.10 GPa, which is a bulk modulus of 112 GPa. Each 1% of volume changes a by 0.25% and c by 0.50%.", "The r²SCAN gap changes by −1 meV when squeezed and by 0 meV when stretched, so dE/d ln V is 0.03 eV and dE/dP is −0.3 meV per GPa.", "The least direct gap changes by +3 meV when squeezed and by −3 meV when stretched, so its dE/d ln V is −0.31 eV and its dE/dP is 2.8 meV per GPa.", "The integral of the spin density's size, which is 0.10 μB per atom, changes by −0.21% when squeezed and by +0.20% when stretched, so d ln m/d ln V is 0.20.", "A slope of under 1 eV in the volume is within the method's error, so even its sign is unsure.", "The remaining notes are on the crystal's structure and ground state.", "Without a U, the gap in r²SCAN of a compound with moments on an open d shell can be several times too narrow."]}, "run_times": {"this_property": ["r²SCAN relaxation in a fixed cell, 6 runs (14 atoms, 256 k-points, spin-polarised): from 11 s (1 step) to 78 s (3 steps) on 16 vCPUs (AMD EPYC), summing to 2.4 min.", "r²SCAN single point with band energies, 3 runs (14 atoms, 256 k-points, spin-polarised): from 22 s (bands at 148 k-points) to 27 s (bands at 133 k-points) on 16 vCPUs (AMD EPYC), summing to 71 s.", "Together these used 58 vCPU-minutes."]}}